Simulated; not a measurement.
{"formula": "C7H8BNO2", "space_group": "P2_12_12_1", "property": "refractive index and optical absorption", "method": {"name": "r²SCAN+rVV10 by independent particles, moved to HSE06's gap, without excitons, local fields, phonons or spin–orbit coupling", "program": "dft", "known_error": "In our tests on 54 crystals with direct gaps over 1.2 eV, it missed the refractive index measured below the gap by 3% on average, while Abbe numbers were about a quarter too high, and absorption near the edge was often only half the measured."}, "notes": ["Local fields would lower the index and the absorption most for light polarised perpendicular to its chains.", "The remaining notes are on the crystal's structure and ground state.", "The gap in r²SCAN+rVV10 is typically 20 to 30% too narrow, by our tests."], "structure": {"cell": {"a": 7.558, "b": 7.991, "c": 11.138}, "sites": [["C", "4a", 0.0155, 0.1005, 0.4554], ["C", "4a", 0.0762, 0.9396, 0.4826], ["C", "4a", 0.104, 0.2314, 0.5111], ["C", "4a", 0.1858, 0.5446, 0.7606], ["C", "4a", 0.2077, 0.9463, 0.1159], ["C", "4a", 0.2127, 0.9153, 0.5645], ["C", "4a", 0.2444, 0.6084, 0.3281], ["H", "4a", 0.0141, 0.8329, 0.4398], ["H", "4a", 0.0426, 0.5598, 0.7696], ["H", "4a", 0.0683, 0.3614, 0.4983], ["H", "4a", 0.1016, 0.9571, 0.181], ["H", "4a", 0.1549, 0.2921, 0.8308], ["H", "4a", 0.2034, 0.5821, 0.4202], ["H", "4a", 0.2511, 0.6601, 0.7908], ["H", "4a", 0.2557, 0.7906, 0.5892], ["B", "4a", 0.148, 0.627, 0.1361], ["O", "4a", 0.096, 0.661, 0.2585], ["O", "4a", 0.2312, 0.5137, 0.6383], ["N", "4a", 0.2399, 0.2092, 0.5871]], "relaxed_in": "r²SCAN+rVV10", "starting_structure": "a measured one from the Crystallography Open Database"}, "values": {"refractive_index_at_long_wavelengths": 1.69, "electronic_permittivity": 2.87, "refractive_index_at_589_nm": 1.72, "refractive_index_at_589_nm_by_polarisation": {"along a": 1.7, "along b": 1.79, "along c": 1.67}, "birefringence_at_long_wavelengths": 0.111, "birefringence_at_589_nm": 0.123, "abbe_number": 33, "onset_of_direct_absorption_at_1_per_μm_eV": 4.71, "onset_above_band_gap_eV": 0.04, "onset_of_direct_absorption_at_10_per_μm_eV": 5.66, "direct_absorption_at_589_nm_per_μm": 0, "efficiency_of_an_ideal_solar_cell_0.5_μm_thick_by_direct_absorption_percent": 0.0}, "ground_state": {"method": "r²SCAN+rVV10", "program": "dft", "energy_above_hull_meV_per_atom": 246, "magnetic_order": "none"}, "notes_on_the_results": {"notes": ["Every transition is moved up by 1.20 eV, which makes the least direct gap 4.71 eV, as in HSE06. The band gap in HSE06 is 4.67 eV, and without phonons nothing is absorbed between the two.", "The transition across r²SCAN+rVV10's least direct gap, at Γ, is weak: its Kane energy 2|p|²/m is 0.06 eV, as a mean over polarisations (0.00 along a, 0.06 along b and 0.11 along c). Several states lie at each end, and the Kane energy is summed over those at one end. The first transition at that point whose mean Kane energy is 1 eV or more lies 0.99 eV higher.", "The polarisations' onsets lie close together: their spread, from where one reaches 1 per μm to where all do, is 0.03 eV.", "Up to 12 eV, the mean ε₂, smoothed, has peaks of 3.8 at 5.9 eV, 5.2 at 6.7 eV and 0.74 at 8.0 eV.", "The onsets share the error of HSE06's gap. In our tests on crystals other than halides to which it gave 4 to 6 eV, HSE06 missed 14 measured band gaps by 0.4 eV on average, nearly always too narrow, and 28 edges of absorption by as much, either way."]}, "run_times": {"this_property": ["HSE06 single point with band energies (76 atoms, 8 k-points, bands at 5 k-points): 2.0 min on 16 vCPUs (AMD EPYC).", "r²SCAN+rVV10 single point with independent-particle optics, 2 runs (76 atoms, 24 k-points): 49 s (1 k-point for the optics, 111 empty bands) and 4.5 min (171 empty bands) on 16 vCPUs (AMD EPYC).", "Together these used 2.0 vCPU-hours."]}}